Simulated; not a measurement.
{"formula": "Sb2S3", "space_group": "Pnma", "property": "the optical frequencies, with the atoms that move in each", "method": {"name": "lattice dynamics at Γ, starting from the crystal as relaxed in HSE06", "program": "our DFT code", "run_in": "HSE06", "as_run": ["Our DFT code calculated the vibrations at Γ by perturbation theory in HSE06, for the relaxed crystal. The force constants come from a coarser k-mesh than usual, and are corrected by the change that r²SCAN shows between the two."], "in_general": "The harmonic frequencies at the zone centre of the primitive cell are calculated in the ground state's own method and magnetic order, for a metal or an insulator. They leave out the longitudinal shift, anharmonicity and the rest of the zone, so they can't show that a crystal is stable. Against 15 or more crystals' measurements, r²SCAN's and HSE06's highest frequency was typically 2 or 3% off, more if soft. Our DFT code gives the force constants, or VASP the forces on displaced atoms, from which our own scripts take them. The scripts impose the crystal's symmetry and the acoustic sum rule, and find the modes."}, "notes": ["Our DFT code calculated the vibrations at Γ by perturbation theory in HSE06, for the relaxed crystal. The force constants come from a coarser k-mesh than usual, and are corrected by the change that r²SCAN shows between the two."], "caution": "Some of these results are doubtful; see the notes after them.", "values": {"lowest_optical_vibration_at_Γ_in_cm⁻¹": 16, "highest_vibration_at_Γ_without_the_longitudinal_shift_in_cm⁻¹": 360}, "structure": {"cell": {"a": 12.036, "b": 3.824, "c": 11.361}, "sites": [["Sb", "4c", 0.0369, 0.25, 0.1738], ["Sb", "4c", 0.3604, 0.25, 0.9666], ["S", "4c", 0.0455, 0.25, 0.6208], ["S", "4c", 0.1967, 0.25, 0.3139], ["S", "4c", 0.3755, 0.25, 0.5622]], "relaxed_in": "HSE06", "starting_structure": "a measured one from the Crystallography Open Database"}, "notes_on_the_results": {"notes": ["Optical vibrations at Γ in cm⁻¹, each with the element that has the largest share of its kinetic energy: 16 (84% Sb), 26 (70% Sb), 31 (98% Sb), 32 (73% Sb), 32 (98% Sb), 37 (89% Sb), 40 (81% Sb), 44 (82% Sb), 45 (84% Sb), 52 (69% Sb), 58 (73% Sb), 59 (86% Sb), 60 (87% Sb), 68 (80% Sb), 78 (78% Sb), 85 (67% Sb), 92 (64% Sb), 103 (83% Sb), 108 (81% Sb), 111 (73% S), 115 (81% S), 121 (64% S), 123 (82% Sb), 124 (75% Sb), 124 (69% S), 144 (90% S), 148 (85% S), 189 (100% S), 190 (96% S), 191 (99% S), 191 (96% S), 205 (95% S), 207 (95% S), 210 (100% S), 210 (100% S), 214 (85% S), 216 (87% S), 232 (87% S), 233 (87% S), 239 (90% S), 240 (91% S), 251 (80% S), 252 (80% S), 260 (85% S), 262 (84% S), 283 (85% S), 286 (86% S), 302 (81% S), 314 (80% S), 318 (87% S), 321 (84% S), 326 (88% S), 328 (82% S), 332 (86% S), 332 (84% S), 353 (79% S), 360 (79% S). In a polar crystal these are the transverse frequencies.", "The lowest frequency is too near zero to tell whether the crystal would distort, since for such a vibration a real one under 20 cm⁻¹ can't be told from an imaginary one.", "Each element's frequency in cm⁻¹, if one of its atoms moved in every primitive cell, all in step, with the other atoms held, as a root mean square over sites and directions: Sb 130 and S 232. That leaves out the forces between an atom and its own copies, the nearest 3.8 Å away, so an atom that moved alone could be far faster. The root mean square of all the frequencies at Γ, with the three acoustic ones as zero, is 198 cm⁻¹."], "on_the_method": {"caveats": ["The lowest frequency is too near zero to tell whether the crystal would distort, since for such a vibration a real one under 20 cm⁻¹ can't be told from an imaginary one."]}}, "run_times": {"this_calculation": ["Our DFT code, HSE06 DFPT Γ-point phonons with their ground state (20 atoms, 6 k-points): 40 min on 16 vCPUs (AMD EPYC).", "Our DFT code, r²SCAN DFPT Γ-point phonons with their ground state, 2 runs (20 atoms): 77 s (6 k-points) and 6.7 min (32 k-points) on 16 vCPUs (AMD EPYC).", "Together these used 13 vCPU-hours."]}}